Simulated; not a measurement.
{"property": "capture of carriers at a defect's level", "host": "monoclinic HfO₂", "formula": "HfO2", "space_group": "P2_1/c", "defect": "Ti on a site of Hf next to an interstitial N", "symbol": "Ti_Hf–N_i", "level": "(-1/-2)", "method": "Every value is calculated by DFT, and not measured, in our plane-wave PAW DFT code. Each is under its method's name: the screened hybrid HSE06; DD-r²SCAN, which is r²SCAN with a share of 1/ε∞ = 0.22 of unscreened exact exchange; the middle-range hybrid HISS; or plain r²SCAN, whose gap is too narrow. The cell has 144 sites, on r²SCAN's lattice, with one mean-value k-point and smooth cutoffs centred on 510 eV (HSE06 and HISS) and 540 eV (DD-r²SCAN and r²SCAN). Each charge's start came from a search of many sites, shapes and spins in r²SCAN and HSE06, on an earlier build. HSE06 relaxed those starts. To find two states that a downhill path joins, one charge's structure is then given the other charge and relaxed. Each method relaxed both states at those spins, and followed each along the line through the minima, with closed shells kept unpolarised. Lower electronic states were searched for at both minima's structures, and not at the other points. The points take a looser SCF tolerance than the default, which moved a test's energy by under 0.2 meV. Where the carrier leaves its orbital on the defect, the difference of the two curves is extended as a straight line. Levels have Kumagai and Oba's correction (Phys. Rev. B 89, 195205), and count from that method's own band edges. The ions beyond the cell are added, as a second vibration that a point charge displaces, to the relaxation energies, Huang–Rhys factors, light, barriers and cross-sections. Cross-sections follow Alkauskas, Yan and Van de Walle (Phys. Rev. B 90, 075202), on each method's anharmonic curves. All take HSE06's electron–phonon coupling with the bands within 26 meV of the edge, uncorrected for the cell's charge, and a point charge's Sommerfeld factor at HSE06's harmonic mean mass. That analysis is by our own code. There is no spin–orbit coupling, dispersion term, vibrational entropy or narrowing of the gap by vibrations.", "lab_check": {"result": "This kind missed most of the marks that were set before it was compared with measurements. Only its levels passed. The figures are HSE06's, mostly for Si, Ge and GaN, and no gate oxide or silicon nitride was checked.", "levels": "Passed in HSE06 and DD-r²SCAN, and missed in the other two. 55 of 57 were found, and missed by 0.13 eV on average (10% of the gap), and by up to 0.67. DD-r²SCAN's missed by 0.13, HISS's by 0.18 and r²SCAN's by 0.28. Differences within a host missed by 0.14 eV, which is 90% of their mean size, though those over 0.2 eV had the right sign in 93% of pairs. The only three in oxides (Ga₂O₃ and ZnO) were all about 0.4 eV too shallow (34 to 71% of their depth). HSE06's gaps of GaN and AlN are 8% too narrow, and the other hybrids' 5 to 16% too wide. Oxides' gaps may be further off.", "relaxation_energies": "Missed. 20 were too large by 0.17 eV on average (53% of the measured mean), as an offset and not a factor, and the other hybrids' were larger still. In GaN about 0.07 eV of that comes from how the measured ones are defined. Changes within a host were good to 28%, and those over 0.1 eV had the right sign in 96% of pairs. Ten phonon energies were 37% too low, largely as they leave out the ions beyond the cell.", "light": "Missed. All 16 energies were too low, by 0.45 eV on average (17%; DD-r²SCAN's missed by 12% and HISS's by 11%) and by up to 1.3 in ZnO, though changes over 0.2 eV within a host all had the right sign. Ten widths in GaN were within 11% on average, but their order was unreliable.", "cross_sections": "Missed badly. 30 of 44 got a value. The 16 that release under three times their relaxation energy were off by a median factor of 10, and by up to 10⁵. The other 14 were off by a median factor of about 6,000, and by up to 10¹⁰ or more, nearly all too low, as were all 7 at attractive centres.", "barriers": "Missed. The cross-sections' own had a value for only 11, which missed by 0.02 eV on average, or as much as their size. Of the 16 classical barriers on the curves, 8 were under 0.1 eV, and the rest were 0.12 to 2.3 eV. So a high barrier or a small cross-section here doesn't show that the real capture is slow."}, "known_error": "A random sample, of 69 levels of 25 defects, was repeated in HSE06 in a cell about twice as large, at one k-point. In gaps over 2 eV the levels moved by 0.3% of the gap on average, the relaxation energies by 1.5% of their mean and the barriers by 5% of theirs. In narrower gaps those were 1.3%, 7% and 27%, the last mostly in a few cases. Cross-sections typically moved under twofold, but at worst by over 10⁵ (in Ge). By the later, fuller set of those repeats, about one in nine distances between the minima, and one in seven Huang–Rhys factors, moved by 10% or more. Searching 26 crossings in all coordinates changed their barriers by about 20% of their mean, and lowered 5 by over 0.1 eV. In a small cell, VASP's HSE06 repeated 172 sums of the two relaxation energies to 0.3% of their mean in the wider gaps, and to 0.5% in the narrower. In one more it ended in another electronic state, and was 55% higher. A barrier that rests on an extended curve is rough. Searching 61 defects again, with three times the random moves, found a lower state at 7 of their 183 stable charges (4%).", "definitions": "Q is the mass-weighted distance along the straight line from the higher charge's minimum (x = 0) to the lower's (x = 1). A charge's relaxation energy is its energy at the other's structure above its own minimum. Its phonon energy is from the cell's curvature along Q about that minimum, and its Huang–Rhys factor counts the phonons in its relaxation. A barrier on the curves is the least classical energy at which the two states meet, with the carrier at its band's edge. Tunnelling or a crossing off the line can make a real activation energy far lower, and a repulsive centre's field adds to it. Marcus's is (released − λ)²/4λ, for the mean relaxation energy λ, where the two are within twofold. A capture is inverted if it releases more than the final charge's relaxation energy. Light's energies are vertical ones, between the level and that band's edge. They're given where they lie in the gap and both charges keep the carrier on the defect, and don't show that it glows. A width is at half height, for a Gaussian. It takes one vibration along the line for all those in the cell, and so is narrower than they would give wherever soft and stiff ones both take part. A cross-section is for direct capture by many phonons alone, into one final structure, and is the coefficient over √(3kT/m), with the density-of-states mass. It leaves out capture through excited or hydrogen-like states, other vibrations, Auger capture and light, so a real one can be far larger. The carrier is taken to be in its band, though many oxides trap holes by themselves. A host's atom between the sites, with an empty site beside it, has sometimes just swung aside by about 1 Å, with its bonds whole. A small v is a vacancy.", "notes_with_values_in_HSE06_unless_they_name_another_method": ["In this host HSE06 traps a hole with no defect, about 0.11 eV from its band's edge. So a defect binds one only by as much as its level is deeper than that.", "Some of these results are doubtful; see the notes after them."], "band_gap_eV": {"HSE06": 5.72, "DD-r²SCAN": 6.58, "HISS": 6.58, "r²SCAN": 4.59}, "level_above_valence_band_eV": {"HSE06": 4.02, "DD-r²SCAN": 4.34, "HISS": 4.22, "r²SCAN": 3.56}, "distance_between_the_minima_u½Å": {"HSE06": 1.61, "DD-r²SCAN": 1.62, "HISS": 1.57, "r²SCAN": 1.59}, "longest_move_of_an_atom_Å": {"HSE06": 0.12, "DD-r²SCAN": 0.12, "HISS": 0.11, "r²SCAN": 0.12}, "part_of_each_relaxation_energy_from_ions_beyond_the_cell_eV": 0.28, "states": [{"charge": -1, "net_spin_μB": 0, "structure_in_HSE06": "One O lies between the sites, with 1 N at 1.42 Å, 4 Hf at 2.10 to 2.88 Å and 6 O at 2.34 to 2.59 Å. One Ti lies on a 7-fold site of Hf, with 6 O at 1.88 to 2.28 Å and 1 N at 1.96 Å. One N lies on a 3-fold site of O, with 1 O at 1.42 Å, 1 Ti at 1.96 Å and 2 Hf at 2.18 to 2.22 Å.", "relaxation_energy_eV": {"HSE06": 0.93, "DD-r²SCAN": 0.96, "HISS": 1.0, "r²SCAN": 0.84}, "phonon_energy_meV": {"HSE06": 48, "DD-r²SCAN": 49, "HISS": 52, "r²SCAN": 45}, "Huang_Rhys_factor": {"HSE06": 17.0, "DD-r²SCAN": 17.0, "HISS": 17.0, "r²SCAN": 16.0}}, {"charge": -2, "net_spin_μB": 1, "structure_in_HSE06": "One O lies between the sites, with 1 N at 1.44 Å, 4 Hf at 2.09 to 2.85 Å and 6 O at 2.32 to 2.66 Å. One Ti lies on a 7-fold site of Hf, with 1 N at 2.02 Å and 6 O at 2.07 to 2.29 Å. One N lies on a 3-fold site of O, with 1 O at 1.44 Å, 1 Ti at 2.02 Å and 2 Hf at 2.10 to 2.20 Å.", "relaxation_energy_eV": {"HSE06": 0.96, "DD-r²SCAN": 1.0, "HISS": 1.05, "r²SCAN": 0.84}, "phonon_energy_meV": {"HSE06": 46, "DD-r²SCAN": 47, "HISS": 50, "r²SCAN": 43}, "Huang_Rhys_factor": {"HSE06": 18.0, "DD-r²SCAN": 19.0, "HISS": 19.0, "r²SCAN": 16.0}}], "electron_capture": {"reaction": "Ti_Hf–N_i(-1) + e⁻ → Ti_Hf–N_i(-2)", "centre": "repulsive", "energy_released_eV": {"HSE06": 1.7, "DD-r²SCAN": 2.24, "HISS": 2.35, "r²SCAN": 1.03}, "barrier_rests_on_an_extended_curve_in": "r²SCAN", "barrier_on_the_curves_eV": {"r²SCAN": 0.01}, "Marcus's_barrier_eV": {"HSE06": 0.15, "DD-r²SCAN": 0.41, "HISS": 0.43, "r²SCAN": 0.01}, "emitted_light_eV": {"HSE06": 0.74, "DD-r²SCAN": 1.24, "HISS": 1.3, "r²SCAN": 0.19}, "its_width_at_0_K_eV": {"HSE06": 0.56, "DD-r²SCAN": 0.57, "HISS": 0.6}, "absorbed_light_that_frees_the_carrier_eV": {"HSE06": 2.63, "DD-r²SCAN": 3.2, "HISS": 3.36, "r²SCAN": 1.86}, "doubts_on_the_cross_section": "With the coupling at Ti_Hf–N_i(-1) instead, HSE06 gives 9.1e-19 cm².", "direct_multiphonon_cross_section_at_300_K_cm²": {"HSE06": 1.7e-17, "DD-r²SCAN": 1.5e-19, "HISS": 1.3e-19, "r²SCAN": 3.1e-16}, "its_range_among_the_hybrids_in_decades": 2.1, "in_HSE06": {"coupling_eV_per_u½Å": 0.077, "coupling_taken_at": "Ti_Hf–N_i(-2)", "Sommerfeld_factor_at_300_K": 0.009, "coefficient_at_300_K_cm³_per_s": 1.6e-10, "cross_section_cm²": {"150 K": 2.6e-18, "450 K": 5.2e-17}, "its_activation_energy_near_300_K_eV": 0.07}}, "hole_capture": {"reaction": "Ti_Hf–N_i(-2) + h⁺ → Ti_Hf–N_i(-1)", "centre": "attractive", "energy_released_eV": {"HSE06": 4.02, "DD-r²SCAN": 4.34, "HISS": 4.22, "r²SCAN": 3.56}, "barrier_on_the_curves_eV": {"HSE06": "over 2.5", "DD-r²SCAN": "over 2.5", "HISS": "over 2.5", "r²SCAN": "over 2.5"}, "Marcus's_barrier_eV": {"HSE06": "over 2.5", "DD-r²SCAN": "over 2.5", "HISS": 2.49, "r²SCAN": 2.2}, "emitted_light_eV": {"HSE06": 3.09, "DD-r²SCAN": 3.38, "HISS": 3.22, "r²SCAN": 2.72}, "its_width_at_0_K_eV": {"HSE06": 0.53, "DD-r²SCAN": 0.54, "HISS": 0.56, "r²SCAN": 0.5}, "absorbed_light_that_frees_the_carrier_eV": {"HSE06": 4.98, "DD-r²SCAN": 5.34, "HISS": 5.27, "r²SCAN": 4.4}, "doubts_on_the_cross_section": "In HSE06 the capture releases over three times its relaxation energy, where one vibration gives far too little, and other routes usually take over. An attractive centre often captures much faster through its hydrogen-like states.", "direct_multiphonon_cross_section_at_300_K_cm²": {"HSE06": "under 1e-24", "DD-r²SCAN": "under 1e-24", "HISS": "under 1e-24", "r²SCAN": "under 1e-24"}, "in_HSE06": {"coupling_eV_per_u½Å": 0.01, "coupling_taken_at": "Ti_Hf–N_i(-1)", "Sommerfeld_factor_at_300_K": 30.0}}, "agreement_between_methods": {"the_level_lies": {"in the gap's upper half": "HSE06, DD-r²SCAN, HISS and r²SCAN"}, "the_lower_barrier_on_the_curves_is": {"the electron's": "HSE06, DD-r²SCAN, HISS and r²SCAN"}, "the_electron's_capture_is": {"inverted": "HSE06, DD-r²SCAN, HISS and r²SCAN"}, "the_hole's_capture_is": {"inverted": "HSE06, DD-r²SCAN, HISS and r²SCAN"}, "range_of_λ_among_the_hybrids_as_percent_of_its_mean": 9}, "atoms_in_HSE06": {"orbital_that_takes_the_carrier": "By Löwdin's projections at x = 0.5 and one k-point, which can make like atoms differ, it has 83% on Ti1 (mostly d), and 0% on the half of the atoms that is furthest from the defect.", "bonds_and_near_distances_that_change_most_Å_from_-1_to_-2": ["O2–Ti1 1.882 → 2.070", "O2–Hf4 2.123 → 2.019", "O4–Ti1 2.102 → 2.203", "Hf5–O2 2.169 → 2.078", "O6–Ti1 2.212 → 2.293", "O1–Ti1 2.821 → 2.902"], "columns": "atom | place at x = 0, in Å from the defect's middle | move to x = 1, in Å | moments at x = 0 and 1, in μB | Bader charges likewise", "nearest_atoms": ["O1 | -1.24 -0.05 0.51 | -0.06 0.01 -0.02 | 0.00 0.02 | -0.89 -0.92", "Ti1 | 1.44 0.55 -0.17 | 0.03 -0.07 -0.05 | 0.00 0.86 | 2.36 2.06", "N1 | -0.20 -0.50 -0.34 | -0.04 -0.06 -0.01 | 0.00 0.01 | -0.88 -0.94", "O2 | 0.38 1.98 0.46 | -0.04 0.08 0.04 | 0.00 0.02 | -1.28 -1.34", "O3 | 0.77 1.08 -2.05 | 0.00 0.00 -0.03 | 0.00 0.00 | -1.32 -1.35", "Hf1 | -1.48 -2.12 0.35 | -0.01 0.01 -0.01 | 0.00 0.01 | 2.70 2.68", "O4 | 3.01 1.57 -1.13 | 0.08 0.05 -0.07 | 0.00 0.02 | -1.39 -1.41", "O5 | 2.09 -0.95 1.23 | 0.02 -0.06 0.03 | 0.00 0.00 | -1.38 -1.40", "O6 | 2.59 1.51 1.46 | 0.03 0.00 0.02 | 0.00 0.01 | -1.38 -1.40", "Hf2 | -0.97 0.04 -2.36 | 0.01 -0.01 0.02 | 0.00 0.00 | 2.73 2.73", "O7 | 2.51 -1.08 -1.35 | 0.04 -0.03 -0.02 | 0.00 0.01 | -1.39 -1.40", "O8 | -2.60 1.57 1.51 | -0.01 0.01 0.01 | 0.00 0.00 | -1.39 -1.39", "O9 | -3.20 -1.08 1.32 | -0.02 0.00 0.01 | 0.00 0.00 | -1.39 -1.39", "Hf3 | -1.85 0.01 2.80 | 0.00 0.00 -0.01 | 0.00 0.00 | 2.77 2.77", "Hf4 | -1.44 3.04 0.26 | 0.03 -0.01 0.02 | 0.00 0.01 | 2.77 2.76", "Hf5 | 1.04 2.61 2.43 | -0.02 -0.01 -0.03 | 0.00 0.01 | 2.76 2.75"]}, "curves_in_HSE06": {"columns": "x | Q in u½Å | the cell's energy in eV above its own minimum, of Ti_Hf–N_i(-1) | of Ti_Hf–N_i(-2). Brackets mark a point that the curve leaves out, as one charge's electrons are changing their state there or before it, and a dash one that wasn't obtained.", "points": ["-1.70 | -2.74 | 2.637 | –", "-1.30 | -2.09 | 1.430 | (3.382)", "-0.89 | -1.43 | 0.625 | (2.535)", "-0.45 | -0.73 | 0.154 | 1.474", "0.00 | 0.00 | 0.000 | 0.678", "0.25 | 0.40 | 0.043 | 0.376", "0.50 | 0.81 | 0.167 | 0.165", "0.75 | 1.21 | 0.368 | 0.041", "1.00 | 1.61 | 0.641 | 0.000", "1.46 | 2.36 | 1.326 | 0.137", "1.97 | 3.17 | 2.340 | 0.598", "2.48 | 4.00 | 3.655 | 1.401", "3.02 | 4.87 | 5.338 | 2.606"]}, "host_crystal": {"primitive_cell_Å": ["5.1136 0.0000 -0.0068", "0.0000 5.1816 0.0000", "-0.8647 0.0000 5.2237"], "supercell_matrix": [[-1, 2, -1], [1, 2, 1], [2, -1, -1]], "nearest_image_Å": 12.4, "means_over_directions_in_r²SCAN": {"optical_permittivity": 4.55, "static_permittivity": 17.6, "mean_longitudinal_optical_phonon_meV": 83}, "masses_of_one_band_and_valley_in_HSE06": {"electron": {"density_of_states": 1.6, "harmonic_mean": 1.3}, "hole": {"density_of_states": 3.1, "harmonic_mean": 2.7}}}, "notes_on_the_results": {"notes_with_values_in_HSE06_unless_they_name_another_method": ["This Ti_Hf–N_i(-1) lies 0.09 eV above the lowest that was found at that charge, and so is metastable. The level between the two charges' lowest states is at 4.11 eV from the valence band's edge.", "Ti_Hf–N_i(-2) is never the lowest charge (a negative U), by at least 0.50 eV: -1 and -3 are equal at 3.61 eV from the valence band's edge."]}, "run_times": ["HSE06 relaxation and search for lower electronic states in our DFT code, 4 runs (145 atoms): 32 to 56 s each on one H100.", "HSE06 in our DFT code: both charges' relaxations, the points of both curves, and the searches for lower electronic states (145 atoms): 306 s on one H100.", "HSE06 relaxation of the perfect supercell, and band edges in the primitive cell, in our DFT code (144 atoms): 19 s on one H200.", "HSE06 electron–phonon couplings with the band edges in our DFT code (145 atoms): 194 s on one H100.", "DD-r²SCAN in our DFT code: both charges' relaxations, the points of both curves, and the searches for lower electronic states (145 atoms): 374 s on one H100.", "DD-r²SCAN relaxation of the perfect supercell, and band edges in the primitive cell, in our DFT code (144 atoms): 17 s on one H200.", "HISS in our DFT code: both charges' relaxations, the points of both curves, and the searches for lower electronic states (145 atoms): 435 s on one H100.", "HISS relaxation of the perfect supercell, and band edges in the primitive cell, in our DFT code (144 atoms): 49 s on one H200.", "r²SCAN in our DFT code: both charges' relaxations, the points of both curves, and the searches for lower electronic states (145 atoms): 1,656 s on 32 vCPUs (AMD EPYC 9755).", "r²SCAN relaxation of the perfect supercell, and band edges in the primitive cell, in our DFT code (144 atoms): 20 s on 32 vCPUs (AMD EPYC)."]}